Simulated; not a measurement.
{"formula": "Sr6Si2Bi", "space_group": "Immm", "property": "electric field gradients and quadrupole couplings", "method": {"name": "r²SCAN", "program": "dft", "known_error": "In our tests on 74 crystals, 83 quadrupole couplings of various elements lay typically 10% from the measured ones, and within 25% four times in five, though small ones can be far off."}, "notes": ["The gradients are for atoms at rest. Vzz is the tensor's principal value of largest size. A coupling is the size of eQVzz/h, for the isotope's tabulated quadrupole moment Q (Stone, IAEA, INDC(NDS)-0833, 2021, and for Bi arXiv:2503.19488). A site's number counts its element's sites in the structure's order. The gradients are calculated with harder PAW data than usual, which can change the gradients at elements other than Bi by about a tenth.", "Spin–orbit coupling is left out, which can move the gradients at and beside Bi. In our tests it moved some heavy elements' by next to nothing, and Bi's in Bi₂Se₃ by over half."], "caution": "Some of these results are doubtful; see the notes after them.", "values": {"sites": {"Sr1": {"Vzz_1e21_V_per_m2": 3.13, "asymmetry": 0.43, "isotope": "87Sr", "quadrupole_coupling_size_MHz": 23.1, "highest_NQR_line_MHz": 3.79}, "Sr2": {"Vzz_1e21_V_per_m2": -2.41, "asymmetry": 0.18, "isotope": "87Sr", "quadrupole_coupling_size_MHz": 17.8, "highest_NQR_line_MHz": 2.95}, "Sr3": {"Vzz_1e21_V_per_m2": -6.15, "asymmetry": 0.66, "isotope": "87Sr", "quadrupole_coupling_size_MHz": 45.3, "highest_NQR_line_MHz": 7.28}, "Si1": {"Vzz_1e21_V_per_m2": 2.97, "asymmetry": 0.92}, "Si2": {"Vzz_1e21_V_per_m2": 0.71, "asymmetry": 0.68}, "Bi1": {"Vzz_1e21_V_per_m2": 14.1, "asymmetry": 0.78, "Vzz_axis": "along b", "isotope": "209Bi", "quadrupole_coupling_size_MHz": 144, "highest_NQR_line_MHz": 22.8}, "Bi2": {"Vzz_1e21_V_per_m2": -32.7, "asymmetry": 0.23, "Vzz_axis": "along b", "isotope": "209Bi", "quadrupole_coupling_size_MHz": 334, "highest_NQR_line_MHz": 55.4}}}, "structure": {"cell": {"a": 10.365, "b": 10.983, "c": 11.435}, "sites": [["Sr", "8l", 0, 0.2839, 0.2272], ["Sr", "8m", 0.2002, 0, 0.1802], ["Sr", "8n", 0.2799, 0.3122, 0], ["Si", "4g", 0, 0.1142, 0], ["Si", "4i", 0, 0, 0.3943], ["Bi", "2b", 0, 0.5, 0.5], ["Bi", "2d", 0.5, 0, 0.5]], "relaxed_in": "r²SCAN", "starting_structure": "a calculated one from the Alexandria database"}, "ground_state": {"method": "r²SCAN", "program": "dft", "energy_above_hull_meV_per_atom": 76, "magnetic_order": "none"}, "notes_on_the_results": {"notes": ["By Löwdin's projections, Bi1's p orbital along the axis of Vzz holds 1.29 electrons, and the two across it 1.33 each on average; Bi2's p orbital along the axis of Vzz holds 1.36 electrons, and the two across it 1.28 each on average. These counts move charge from anions to cations, so they compare only between sites with like neighbours, and to about 0.03 electron. In our tests an imbalance of under 0.2 electron followed the gradient poorly.", "At Sr1, Sr2, Sr3, Si1 and Si2, a coarser mesh of k-points may change the gradient by up to a quarter, or by 0.04 × 10²¹ V/m² where it is small.", "Where the asymmetry is near 1, Vzz's sign and axis say little."]}, "run_times": {"this_property": ["r²SCAN single point with electric field gradients, 2 runs (18 atoms, 800 eV cutoff): 45 s (192 k-points) and 57 s (288 k-points) on 16 vCPUs (AMD EPYC).", "r²SCAN single point (18 atoms, 192 k-points): 25 s on 16 vCPUs (AMD EPYC).", "Together these used 34 vCPU-minutes."]}}